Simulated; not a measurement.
{"film": "amorphous In–Zn oxide (In:Zn = 1:2)", "defect": "one H in an oxygen vacancy", "series": "Single H atoms in oxygen vacancies in amorphous In–Zn oxide (In:Zn = 1:2), from site to site", "method": "Plane-wave PAW DFT in our DFT code, at the one k-point (¼, ¼, ¼) and at the film's own fixed lattice. r²SCAN found the structures, with the middle of a smooth cutoff at 330 eV in the searches and then at 540 eV. HSE06, DD-PBE0 and HISS are single points at those structures, at 510 eV. DD-PBE0 has 1/ε∞ = 0.249 of exact exchange, by the film's calculated ε∞, and HISS is a double range-separated hybrid. An even number of electrons was relaxed without spin, and then tested for a lower magnetic state in r²SCAN, but in the hybrids only at saddles with a narrow gap. \"HSE06, relaxed\" is no single point, but has each structure converged again in HSE06. At each charge DFT relaxed starting structures about the site, and for a full shell that stayed there a learned potential proposed more. The lowest form at the site was taken, which needn't be the lowest in the cell. Where hops were searched, it then settled, step by step, into any lower minimum that it reaches with its electrons kept, either over less than 0.2 eV or, if that minimum is no hop away, by a way no higher than its lowest hop. Values are for the settled form unless they say otherwise. Only forms with the H on metal were searched, and a hydroxyl beside trapped electrons may lie lower. Further electrons count as the defect's if a metal within 4.2 Å of the H has a good share of them, so their trap may be a new bond beside it. Some starts at −1 moved metals or an O by 1 to 3 Å to make room for one, and how fast such a form arises is unknown. The learned potential followed up only the first round of those starts, and only where that gave a new or lower form. A formation energy has the Fermi level at the conduction edge, counts O from ½O₂ and H from ½H₂ at rest, and has Kumagai and Oba's correction for a charge's images. A level (q/q′) is the Fermi level at which those charges tie. Levels are counted from the same method's conduction edge in the perfect cell, with its atoms at rest, so a negative one is in the gap and a positive one in the band. That edge is at Γ, from a 2×2×2 mesh. Electrons that spread over more than a quarter of the atoms are the band's, and give no value. Atoms' shares and charges, lengths and harmonic wavenumbers are r²SCAN's. A free energy adds the ideal gas and three modes for each atom that comes or goes, and no other change in the film's vibrations or edges. To see whether the glass itself had relaxed, each full shell's form was undone, with any missing O put back in the best of up to 25 holes. A form one hop away wasn't, and may include such a gain. It's the end of one of the lowest few hops, and others may end lower. In, Ga and Zn count as bonded to O within 2.65, 2.35 and 2.5 Å, and to H within 2.45, 2.2 and 2.25. A bond to O is broken or made if it passes that by 0.15 Å on both sides. Coordinates are in Å from the O, the vacant site, the H or the middle of two H.", "film's_making": "The film is modelled by 7 cubic, periodic and stoichiometric cells of 156 atoms, with no surface and no hydrogen of their own. A learned potential cooled each from a melt, at 10 K/ps from 1,900 to 700 K, at no pressure. 1 more of this film's cells was dropped for beginning to crystallise. r²SCAN relaxed the cells to zero pressure, though a cube keeps a shear stress of about 1 GPa, and aged them: it put a vacancy (neutral, and +2) or a proton at each O, or a hydride beside each metal atom, relaxed, undid that and relaxed again, and kept any form that was over 0.04 eV lower with no O–O or metal–metal bond. A wider search can still find lower ones. A sputtered or ALD film isn't made so, and its structure may differ.", "known_errors": "At 34 sites r²SCAN's search was repeated with twice the effort and another seed. Of their 60 forms, 49 kept their energy within 0.05 eV. Seven came out lower, by up to 0.4 eV (about 30% of r²SCAN's gap), and four higher, by up to 0.75. Forms in five compositions were relaxed again in cells eight times as large, in r²SCAN at the lower cutoff and with no new search. Some bare vacancies then gave their electrons to the band, and fell by 0.4 to 1.5 eV (30% of r²SCAN's gap or more), so the small cell can hold forms that a film wouldn't. They were all three neutral ones whose filled level lay within 0.3 eV of the conduction edge, three of 13 from there to 0.7, and seven of nine at +1 within 0.6, but none of 13 deeper forms. With electrons kept at the defect, 39 levels moved by 0.05 eV (root mean square; 4% of that gap), and 81 formation energies by 0.06, but 20 others, in which more than five atoms move over 0.5 Å, by 0.18 (15%). At the same structures, 16 r²SCAN levels differed in VASP by 0.04 eV, and 40 formation energies by 0.07 (root mean squares; 3 and 5% of the gap). From each method's conduction edge, 29 levels lay on average 0.57 eV higher in r²SCAN than in the RPA with G₀W₀'s edge, and 0.40 higher in HSE06 (19 and 14% of G₀W₀'s gap). DD-PBE0's and HISS's differed from the RPA's by 2 and 5% of it (root mean squares), though their gaps are 17% wider. Those tests were made before starts that rearrange the film were added at −1. With about twice the starts, that form's energy then stayed within 0.05 eV at 11 of 16 sites, fell at two, by up to 0.7 eV (about half of r²SCAN's gap), and rose at three, by up to 0.5. In cells eight times as large, 20 forms with two electrons trapped beside one H were relaxed again too. Five of the nine whose filled level lay over r²SCAN's conduction edge or within 0.3 eV of it gave them to the band, but none of 11 deeper ones. With their electrons kept, their levels moved by 0.05 eV (root mean square; 3% of r²SCAN's gap). ", "lab_check": "We found no measured thermodynamic level or formation energy of this defect in an amorphous film, so those and their trends with composition are unchecked. In crystalline ZnO, r²SCAN makes H on an O site a shallow donor, as is observed. Five of hydrogen's harmonic wavenumbers in crystalline ZnO and In₂O₃ were 5.3% from measured ones in r²SCAN (root mean square, with the stretches' anharmonicity taken out), which just misses our bar of 5%. This defect's two were 8% low and 5% high. HSE06's gap of amorphous InGaZnO₄ is 21% under measured ones, and DD-PBE0's and HISS's are 8 to 9% over.", "cell": {"atoms": "In24 Zn48 O84", "side_Å": 12.61, "film's_density_g/cm³": 6.17}, "site": "cell 6, site 130 (Zn3), an O that was chosen at random, apart from its cell's others", "that_O_in_the_perfect_film": {"its_metals_(and_how_many_O_each_has)": "Zn at 1.86 Å (4 O), Zn at 1.90 Å (4 O), Zn at 1.90 Å (4 O)", "Bader_charge_e": -1.26, "electron's_potential_energy_over_the_mean_at_O_eV": 0.43, "atoms_within_3.5_Å_xyz": "O 0.00 0.00 0.00; Zn 1.03 1.49 0.43; Zn -0.49 -0.65 1.71; Zn 0.57 -1.68 -0.68; O -0.09 -2.59 1.05; Zn -1.34 -0.16 -2.45; O -1.57 1.62 -1.96; O 1.87 1.99 -1.31; Zn 0.08 2.51 -1.93; O -0.16 -1.75 -2.72; O -2.54 -1.41 -1.52; O 0.25 2.67 1.89; O 0.63 -0.20 3.24; O -2.35 -0.97 2.16"}, "cell's_gap_eV": {"r²SCAN": 1.11, "HSE06": 2.24, "DD-PBE0": 2.92, "HISS": 3.13, "HSE06, relaxed": 2.27}, "calculated_static_permittivity_in_the_correction": 14.1, "charges": [{"charge": "+1", "starting_structures": "28", "hydrogen_is": "H on metal", "hydrogen": [{"nearest_O_Å": 2.82, "its_metals": "Zn at 1.63 Å (3 O), Zn at 1.65 Å (3 O)", "Bader_charge_e": -0.39}], "from_the_chosen_site_Å": 0.31, "film's_change": {"furthest_move": "Zn by 1.07 Å", "move_over_0.5_Å": "1 Zn, 1 In and 1 O", "bonds_broken": "2 In–O and 1 Zn–O", "bonds_made": "2 In–O and 1 Zn–O"}, "atoms_within_3.5_Å_xyz": "H 0.00 0.00 0.00; Zn 1.02 1.24 0.30; Zn -0.33 -0.80 1.40; O -0.09 -2.70 0.82; O -1.49 1.27 -2.07; O 1.82 1.70 -1.45; O 0.27 2.44 1.73; Zn 0.04 -2.79 -1.15; Zn -1.32 -0.48 -2.75; O -2.20 -1.07 1.92; O 0.70 -0.41 3.01; Zn 0.07 2.31 -2.12; O -2.54 -1.50 -1.64; O 2.86 1.45 1.06", "H's_wavenumbers_cm⁻¹": [1605, 1224, 419], "formation_energy_eV": {"r²SCAN": 2.16, "HSE06": 2.24, "DD-PBE0": 2.54, "HISS": 2.89, "HSE06, relaxed": 2.26}, "of_which_the_images'_correction_in_r²SCAN_eV": 0.07, "to_add_for_a_free_energy_eV": {"for its O, against 0.2 bar of O₂": {"100 °C": -0.39}, "for its H, against 0.05 bar of H₂": {"100 °C": 0.31}, "note": "Those two gases can't be in equilibrium together. In H₂, water sets a far lower potential for O, which wasn't calculated."}}, {"charge": "0", "starting_structures": "12, of which 6 gave electrons to the conduction band", "hydrogen_is": "H on metal", "hydrogen": [{"nearest_O_Å": 2.718, "its_metals": "Zn at 1.61 Å (2 O), Zn at 1.69 Å (3 O)", "Bader_charge_e": -0.38}], "trapped_electrons": {"of_the_highest_filled_level": "Zn with 3 O has 20% (and gains 0.29 e), Zn with 3 O has 20% (and gains 0.26 e)", "closest_of_those_metals": "Zn–Zn at 2.64 Å, against 2.92 in the perfect film"}, "from_the_chosen_site_Å": 1.91, "film's_change": {"furthest_move": "O by 1.44 Å", "move_over_0.5_Å": "5 O, 2 In and 1 Zn", "bonds_broken": "2 In–O and 2 Zn–O", "bonds_made": "2 In–O"}, "trapped_electrons'_Kohn–Sham_level_eV": {"r²SCAN": -0.08, "HSE06": -0.64, "DD-PBE0": -1.29, "HISS": -1.21, "HSE06, relaxed": -0.68}, "formation_energy_eV": {"r²SCAN": 4.04, "HSE06": 4.07, "DD-PBE0": 4.07, "HISS": 4.59, "HSE06, relaxed": 4.02}}, {"charge": "−1", "starting_structures": "117, of which 70 gave electrons to the conduction band, 4 trapped their charge elsewhere in the film and 1 went to another place or bonding", "hydrogen_is": "H on metal", "hydrogen": [{"nearest_O_Å": 2.586, "its_metals": "Zn at 1.64 Å (3 O), Zn at 1.69 Å (2 O)", "Bader_charge_e": -0.42}], "trapped_electrons": {"of_the_highest_filled_level": "Zn with 3 O has 16% (and gains 0.47 e), Zn with 3 O has 14% (and gains 0.41 e), Zn with 2 O has 10% (and gains 0.36 e)", "closest_of_those_metals": "Zn–Zn at 2.44 Å, against 2.92 in the perfect film"}, "from_the_chosen_site_Å": 2.04, "film's_change": {"furthest_move": "O by 1.42 Å", "move_over_0.5_Å": "3 O and 1 In", "bonds_broken": "1 In–O and 2 Zn–O", "bonds_made": "1 In–O"}, "atoms_within_3.5_Å_xyz": "H 0.00 0.00 0.00; Zn -1.56 0.49 -0.11; Zn 0.51 -0.72 1.45; Zn 1.19 -1.50 -1.53; O -0.67 -1.35 -2.10; O 1.80 -1.83 0.46; O 2.28 0.20 -1.56; O -1.62 2.22 0.67; O -2.66 -0.93 0.57; O 1.65 2.48 0.71; Zn 0.83 1.80 2.43; Zn -0.11 3.20 0.14; In -1.86 -2.60 -0.93; Zn 3.30 -0.57 -0.04; O -2.92 0.40 -1.71", "H's_wavenumbers_cm⁻¹": [1569, 1063, 589], "trapped_electrons'_Kohn–Sham_level_eV": {"r²SCAN": -0.03, "HSE06": -0.62, "DD-PBE0": -1.27, "HISS": -1.11, "HSE06, relaxed": -0.72}, "formation_energy_eV": {"r²SCAN": 4.31, "HSE06": 4.09, "DD-PBE0": 3.79, "HISS": 4.28, "HSE06, relaxed": 3.98}, "of_which_the_images'_correction_in_r²SCAN_eV": 0.09, "to_add_for_a_free_energy_eV": {"for its O, against 0.2 bar of O₂": {"100 °C": -0.39}, "for its H, against 0.05 bar of H₂": {"100 °C": 0.31}, "note": "Those two gases can't be in equilibrium together. In H₂, water sets a far lower potential for O, which wasn't calculated."}}], "level_(+1/−1)_from_the_conduction_edge_eV": {"r²SCAN": 1.08, "HSE06": 0.93, "DD-PBE0": 0.63, "HISS": 0.7, "HSE06, relaxed": 0.86}, "stable_charge_at_the_conduction_edge,_before_any_hop": {"r²SCAN": "+1", "HSE06": "+1", "DD-PBE0": "+1", "HISS": "+1", "HSE06, relaxed": "+1"}, "those_methods_agree_on_it": true, "formation_energy_of_this_site's_vacancy_with_no_H,_before_any_settling_elsewhere,_by_charge_eV": {"+2": {"r²SCAN": 2.98, "HSE06": 3.23, "DD-PBE0": 3.85, "HISS": 4.32, "HSE06, relaxed": 3.28}, "0": {"r²SCAN": 2.98, "HSE06": 2.83, "DD-PBE0": 2.83, "HISS": 3.25, "HSE06, relaxed": 2.82}}, "energy_of_filling_it_from_H₂,_for_each_H,_with_electrons_at_the_conduction_edge_eV": {"from charge 0 to +1": {"r²SCAN": -0.82, "HSE06": -0.59, "DD-PBE0": -0.3, "HISS": -0.37, "HSE06, relaxed": -0.57}, "from charge +2 to +1": {"r²SCAN": -0.82, "HSE06": -1.0, "DD-PBE0": -1.31, "HISS": -1.43, "HSE06, relaxed": -1.02}}, "notes": ["At charge 0, in r²SCAN, the highest filled level lies over the conduction edge or within 0.6 eV of it, so in a larger cell the band may take its electrons.", "At charge −1, in r²SCAN, the highest filled level lies over the conduction edge or within 0.3 eV of it, so in a larger cell the band may take its electrons."], "note_on_the_runs": "A run of rough relaxations has up to four, with the time of all and the steps of the longest.", "run_times": ["rough r²SCAN relaxations of a search, in our DFT code, 19 runs (156 atoms): 35 to 448 s each on 8 vCPUs (AMD EPYC, Intel Xeon).", "relaxations with a learned potential, and not DFT, 2 runs (156 atoms): 6 to 8 s each on one shared H100.", "rough r²SCAN relaxations of a search, in our DFT code, 65 runs (156 atoms): 70 to 1,593 s each on 4 vCPUs (AMD EPYC, AMD EPYC 9755, Intel Xeon).", "r²SCAN relaxation and single point, in our DFT code, 4 runs (156 atoms): 135 to 451 s each on 8 vCPUs (AMD EPYC, Intel Xeon).", "single points in HSE06, DD-PBE0, HISS, with the search for lower states, in our DFT code, 3 runs (156 atoms): 36 to 151 s each on one H100.", "HSE06 relaxation and single point, in our DFT code, 4 runs (156 atoms): 22 to 48 s each on one H100.", "single points in HSE06, DD-PBE0, HISS, with the search for lower states, in our DFT code (156 atoms): 1,013 s on 16 vCPUs (Intel Xeon).", "r²SCAN force constants by finite differences, in our DFT code, 3 runs (156 atoms): 138 to 224 s each on 8 vCPUs (AMD EPYC, Intel Xeon).", "the molecule O₂ in each method, in our DFT code (2 atoms): 65 s on one H200.", "the molecule H₂ in each method, in our DFT code (2 atoms): 80 s on one H200.", "r²SCAN relaxation and single point, in our DFT code (156 atoms): 10 s on one H200.", "single points in HSE06, DD-PBE0, HISS, with the search for lower states, in our DFT code (156 atoms): 33 s on one H200.", "HSE06 relaxation and single point, in our DFT code (156 atoms): 28 s on one H200.", "single points in r²SCAN, HSE06, DD-PBE0, HISS, with the search for lower states, in our DFT code (156 atoms): 98 s on one H200.", "single points in HSE06, with the search for lower states, in our DFT code (156 atoms): 31 s on one H200."]}